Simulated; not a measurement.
{"formula": "Ag3HfF8", "space_group": "Pm-3m", "property": "magnetic ground state among collinear orders", "method": {"name": "r²SCAN", "program": "dft", "known_error": "On oxides and halides that come out as metals without a U in our tests, it told rightly whether a magnet has a net moment or is an antiferromagnet in 25 of 44, and gave moments to 32 of 38 that have no magnetic order. Its competing phases and elements may have used one too. Put on one zero, their energies agreed within 0.13 meV per atom in nine of ten, but about one magnetic run in fifty ended in another state."}, "notes": ["The moments are spins alone, and a site's is that within a sphere whose radius is about 0.4 of its atom's shortest bond.", "The values with spin–orbit coupling rest on a further run, with no atom moved and the spins started along c. All the others leave it out.", "Without a U, r²SCAN can turn an insulating oxide or halide with moments into a metal.", "r²SCAN can give a metal moments that are too large, or that the real one lacks, and can choose the wrong order."], "caution": "Some of these results are doubtful; see the notes after them.", "structure": {"cell": {"a": 5.439}, "sites": [["Ag", "3c", 0, 0.5, 0.5], ["Hf", "1a", 0, 0, 0], ["F", "8g", 0.2258, 0.2258, 0.2258]], "relaxed_in": "r²SCAN", "starting_structure": "a calculated one from the Alexandria database"}, "values": {"magnetic_order": "ferromagnetic", "kind_of_order_is_decided_in_this_method": true, "net_moment_μB_per_formula_unit": 1.0, "magnetisation_T": 0.072, "site_moments_μB": {"Ag": 0.25, "F": 0.03}, "spin_polarisation_at_fermi_level_percent": -100, "whole_band_gap_of_the_insulating_spin_eV": 3.41, "with_spin_orbit": {"sizes_of_spin_moments_μB": {"Ag": 0.23}, "net_spin_moment_μB_per_formula_unit": 0.91}, "without_it_on_the_same_k_points": {"sizes_of_spin_moments_μB": {"Ag": 0.25}, "net_spin_moment_μB_per_formula_unit": 1.0}, "list_of_orders": [{"order": "parallel spins", "energy_meV_per_magnetic_atom": 0}, {"order": "spins opposed in 2/3 of the Ag–Ag pairs at 3.85 Å and none at 5.44 Å", "energy_meV_per_magnetic_atom": 8.4}, {"order": "spins opposed in 1/3 of the Ag–Ag pairs at 3.85 Å and 1/3 at 5.44 Å", "energy_meV_per_magnetic_atom": 8.9}, {"order": "spins opposed in 2/3 of the Ag–Ag pairs at 3.85 Å and 1/3 at 5.44 Å", "energy_meV_per_magnetic_atom": 11.6}]}, "ground_state": {"method": "r²SCAN", "program": "dft", "energy_above_hull_meV_per_atom": 63}, "notes_on_the_results": {"notes": ["By their coarse meshes of k-points, the list's energies can be several meV off.", "The polarisation is averaged over about 0.1 eV, and is negative since it favours the minority spin.", "This is the lowest state found from 15 collinear starts. The list's distances and energies, per Ag, are from rougher runs with fewer k-points, on the structure relaxed from parallel spins. With the two compared states relaxed and with the full k-points, the best other state lies 7.9 meV per Ag higher. The list leaves out further states, from +18.9 up.", "The Ag ions lie on a symmetry axis and, by a rough count from the net moment, may have their d level partly filled. Uniform strains that split it led to no clearly lower state, but no run started from a Jahn–Teller distortion that alternates from ion to ion. So r²SCAN could have missed a gap that needs such a distortion, or an order of the orbitals or charges.", "The ground state's Fermi level lies about 0.1 eV below a gap of about 3.1 eV, with 1 hole between them for every 12 atoms. It is a half-metal, with its gap in the majority spin."]}}